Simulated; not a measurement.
{"formula": "BaIn8", "space_group": "I4/mmm", "property": "orbital make-up of the electronic states", "method": {"name": "r²SCAN, with Löwdin's projections of the states", "program": "our DFT code", "known_error": "In our tests on 61 crystals, our DFT code and VASP agreed within 0.05 eV on a centre and 1 point on a share nine times in ten, but another choice of orbitals often changes a share by 10 to 60% of itself, and typically moves a centre by 0.1 eV, or by 0.3 for an early metal's d and 0.7 for a metal's p."}, "notes": ["Our DFT code projects the states on free atoms' orbitals, made orthogonal by Löwdin's method, and our own script averages over energy, so counts and shares are approximate.", "A shell's centre is the mean energy of the middle 80% of its filled states, over all its element's atoms, and its marks are the means around their 10% and 90% points. Its count includes its share of the bonds, so a formally empty shell has one too.", "Energies are from the Fermi level, and states are counted down to −17 eV. A shell may have gaps between its marks, so its centre is a mean and needn't be a level. Weight in a distant band can pull a mark far out, and the centre too.", "Densities of states are of both spins, and are converged to about 5%, except beside narrow peaks and in dips. Those at the Fermi level are averaged over about 0.1 eV, so beside a steep edge they take in its tail.", "The rest of the states lies in shells that aren't named, such as most elements' outer s, or in no orbital, as between the atoms. Most metals' empty p shells aren't projected on, so their neighbours' counts and shares take in part of that weight.", "The empty d shell of Ba is projected on for the shares, and not for the counts.", "The d shell of Ba is wide enough to take in part of the neighbours' states, so its weight at the Fermi level can be too high.", "These states are calculated without spin–orbit coupling, which would split Ba 5p and In 5p."], "structure": {"cell": {"a": 10.174, "c": 4.977}, "sites": [["Ba", "2a", 0, 0, 0], ["In", "8h", 0.3154, 0.3154, 0], ["In", "8i", 0.3497, 0, 0]], "relaxed_in": "r²SCAN", "starting_structure": "a calculated one from the Alexandria database"}, "values": {"filled_shells": {"Ba 5p": {"electrons_per_atom": 5.9, "centre_eV": -13.98, "lower_mark_eV": -14.1, "upper_mark_eV": -13.5}, "In 5s": {"electrons_per_atom": 1.3, "centre_eV": -4.7, "lower_mark_eV": -8.2, "upper_mark_eV": -1.4}, "In 5p": {"electrons_per_atom": 1.8, "centre_eV": -3.2, "lower_mark_eV": -7.8, "upper_mark_eV": -0.6}}, "states_at_the_fermi_level_per_eV_per_atom": 0.42, "mean_states_per_eV_per_atom_in_ranges_from_the_fermi_level": {"−1.5 to 0 eV": 0.45, "−0.3 to 0 eV": 0.37, "0 to 0.3 eV": 0.46, "0 to 1.5 eV": 0.5}, "shares_at_the_fermi_level_percent": {"In 5p": 66, "In 5s": 21, "Ba 5d": 10, "the rest": 4}, "states_at_the_fermi_level_per_eV_per_atom_of_its_element": {"Ba 5d": 0.36, "In 5s": 0.098, "In 5p": 0.31}}, "ground_state": {"method": "r²SCAN", "program": "our DFT code", "energy_above_hull_meV_per_atom": 88, "magnetic_order": "none"}, "notes_on_the_results": {"notes": ["Within 1.5 eV of the Fermi level the density of states, per eV and atom and averaged over about 0.1 eV, is highest (0.59) at the upper end of that range. Within 1.5 eV of the Fermi level it is lowest (0.36) at −0.25 eV."]}, "run_times": {"this_property": ["Our DFT code, r²SCAN single point with density of states, 2 runs (9 atoms, 8×8×8 k-mesh, 15×15×15 k-mesh for the density of states): 35 s each on 16 vCPUs (AMD EPYC).", "Of these, the runs added for the analysis of the shells (methods run: r²SCAN) used 9.3 vCPU-minutes.", "Of these, the runs added for the analysis of the Fermi level (methods run: r²SCAN) used 9.3 vCPU-minutes.", "A calculation may also rest on runs that weren't added for it."]}}